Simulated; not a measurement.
{"formula": "Sr3Ni3Ga8", "space_group": "Immm", "property": "Bader charges", "method": {"name": "r²SCAN, with Bader's analysis of the density", "program": "our DFT code", "known_error": "In our tests on over 100 crystals, our DFT code's and VASP's mean charges of an element differed by 0.01 e in the median, and by about 0.3 e at most, in perchlorates, where our DFT code's match a calculation with all the electrons."}, "notes": ["Sites are numbered by element in the order of the structure's list, and are given only where an element's atoms differ by 0.05 e or more.", "A Bader charge is not an oxidation state: in a salt it's usually smaller, and in an alloy it also counts how the atoms share the space.", "Our own script averages the atoms' charges, and gives any maximum of the density on a bond between two like atoms of a non-metal or metalloid to those atoms.", "Electrons between the atoms, as in an electride, count as an atom's unless the density has a maximum there."], "structure": {"cell": {"a": 4.23, "b": 10.417, "c": 12.285}, "sites": [["Sr", "2a", 0, 0, 0], ["Sr", "4i", 0, 0, 0.3175], ["Ni", "2d", 0.5, 0, 0.5], ["Ni", "4h", 0, 0.2305, 0.5], ["Ga", "8l", 0, 0.2956, 0.1086], ["Ga", "8l", 0, 0.3382, 0.3273]], "relaxed_in": "r²SCAN", "starting_structure": "a calculated one from the Alexandria database"}, "values": {"mean_charges_e": {"Sr": 1.33, "Ni": -0.5, "Ga": -0.31}, "charges_of_unlike_sites_e": {"Sr1": 1.37, "Sr2": 1.31, "Ga1": -0.24, "Ga2": -0.38}, "mean_basin_volumes_Å3": {"Sr": 18.6, "Ni": 17.0, "Ga": 20.5}}, "ground_state": {"method": "r²SCAN", "program": "our DFT code", "energy_above_hull_meV_per_atom": 120, "magnetic_order": "none"}, "run_times": {"this_property": ["Our DFT code, r²SCAN single point with Bader charges (14 atoms, 324 k-points): 20 s on 16 vCPUs (Intel Xeon)."]}}